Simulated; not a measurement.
{"formula": "CeRh2Si2", "space_group": "I4/mmm", "property": "electric field gradients and quadrupole couplings", "method": {"name": "r²SCAN", "program": "dft", "known_error": "In our tests on 74 crystals, none a known magnet or with a U, 83 quadrupole couplings lay typically 10% from the measured ones, but small ones can be far off, and in four salts with nearly degenerate d orbitals Fe's Mössbauer splittings were mostly 1.6 to 3 times too large."}, "notes": ["The gradients are for atoms at rest. Vzz is the tensor's principal value of largest size.", "Spin–orbit coupling is left out, which can move the gradients at and beside Ce. In our tests it moved some heavy elements' by next to nothing, and Bi's in Bi₂Se₃ by over half.", "The gradients are those of the magnetic state, whose order, uneven filling of the orbitals or slight distortion can give a site a gradient or an asymmetry that the structure's symmetry forbids. Where it makes a site's atoms differ, the largest is given.", "The remaining notes are on the crystal's structure and ground state.", "r²SCAN leaves the 4f electron of trivalent Ce at the Fermi level, which can make an insulator a metal. A partly filled 4f shell has several states in r²SCAN, and a calculation can end in one that is up to 0.1 eV per atom above the lowest.", "r²SCAN can give a metal moments that are too large, or that the real one lacks, and can choose the wrong order."], "caution": "Some of these results are doubtful; see the notes after them.", "structure": {"cell": {"a": 4.091, "c": 10.087}, "sites": [["Ce", "2a", 0, 0, 0], ["Rh", "4d", 0, 0.5, 0.25], ["Si", "4e", 0, 0, 0.3758]], "relaxed_in": "r²SCAN", "starting_structure": "a calculated one from the Materials Project"}, "values": {"sites": {"Ce": {"Vzz_1e21_V_per_m2": null}, "Rh": {"Vzz_1e21_V_per_m2": -2.61, "asymmetry": 0.0, "Vzz_axis": "along c"}, "Si": {"Vzz_1e21_V_per_m2": 1.4, "asymmetry": 0.0}}}, "ground_state": {"method": "r²SCAN", "program": "dft", "energy_above_hull_meV_per_atom": 0, "magnetic_order": "antiferromagnetic"}, "notes_on_the_results": {"notes": ["In 10²¹ V/m², Vzz comes out as −5.41 (asymmetry 0.00) at Ce. That isn't given as a value, since the f shell may be partly filled, and this calculation can't be relied on for which of its orbitals are filled.", "By Löwdin's projections, Rh's d orbitals hold 8.34 electrons, and dxy + dx²−y² − (dxz + dyz)/2 − dz² is −0.09, with z along the axis of Vzz. These counts move charge from anions to cations, so they compare only between sites with like neighbours, and to about 0.03 electron. A positive imbalance makes Vzz more positive, but uneven p orbitals, which aren't counted, often outweigh it.", "At Si, a coarser mesh of k-points may change the gradient by up to a quarter, or by 0.04 × 10²¹ V/m² where it is small.", "The remaining notes are on the crystal's structure and ground state.", "Learned potentials relaxed some other structures of this formula and put them higher, and DFT didn't calculate them, so one may still be lower."]}, "run_times": {"this_property": ["r²SCAN single point with electric field gradients, 2 runs (10 atoms, spin-polarised): 59 s (1,152 k-points) and 1.9 min (2,312 k-points) on 16 vCPUs (AMD EPYC).", "r²SCAN single point (10 atoms, 576 k-points, spin-polarised): 49 s on 16 vCPUs (AMD EPYC).", "Together these used 60 vCPU-minutes."]}}